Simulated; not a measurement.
{"formula": "V6MnGa", "space_group": "Pm-3", "property": "surface energy and work function", "of": {"face": "(1 0 0)", "terminations": ["V2Ga, with V at 1.21 Å beneath it as cut", "V, with V2Mn at 1.15 Å beneath it as cut"]}, "method": {"name": "r²SCAN on a slab", "program": "dft", "known_error": "In our r²SCAN tests on four faces of Fe and Ni, work functions were 0.25 to 1.0 eV too low, and Fe's mean surface energy matched measurement; other magnets' are untested."}, "notes": ["The surface stress is rough: in our test on one face of a metal, it went from 0.8 to 1.9 N/m with the mesh and the thickness.", "The moments are sizes, for each element's outermost atoms, however deep those lie. Each is within a sphere whose radius is about 0.4 of its atom's shortest bond, so a change in that bond at the face changes the value by that alone.", "The cut breaks 40.3 V–V (2.43 to 2.89 Å), 17.9 V–Ga (2.66 Å) and 9.0 V–Mn (2.63 Å) bonds per nm², for the two new faces together.", "The slab's two sides differ, so its energy and stress are their means, and any pair of numbers is in the order of the terminations.", "The slab is bare and stoichiometric. A learned potential (PET-OMat) chose its cut and starting positions, from which r²SCAN relaxed it, with its middle held. A reconstruction may have been missed, and no other thickness was tried.", "The remaining notes are on the crystal's structure and ground state.", "r²SCAN can give a metal moments that are too large, or that the real one lacks, and can choose the wrong order."], "caution": "Some of these results are doubtful; see the notes after them.", "values": {"mean_surface_energy_J_per_m2": 2.51, "work_function_eV": [4.48, 3.82], "mean_tensile_surface_stress_averaged_over_directions_N_per_m": 1.2, "outer_atoms_move_out_from_slab_middle_A": [{"V": -0.2, "Ga": 0.06}, {"V": 0.0}], "moment_within_spheres_of_topmost_atoms_μB": [{"V": 0.77, "Mn": 2.28}, {"V": 1.87, "Mn": 3.21}], "their_moment_within_spheres_in_the_crystal_μB": [{"V": 0.34, "Mn": 2.55}, {"V": 0.34, "Mn": 2.55}]}, "structure": {"cell": {"a": 4.725}, "sites": [["V", "6f", 0.2433, 0, 0.5], ["Mn", "1a", 0, 0, 0], ["Ga", "1b", 0.5, 0.5, 0.5]], "relaxed_in": "r²SCAN", "starting_structure": "a calculated one from the Open Quantum Materials Database", "slab": {"atoms": 24, "thickness_A": 14.2, "surface_cell": {"a": 4.72, "b": 4.72, "gamma": 90.0}}}, "ground_state": {"method": "r²SCAN", "program": "dft", "energy_above_hull_meV_per_atom": 27, "magnetic_order": "ferrimagnetic"}, "notes_on_the_results": {"notes": ["The slab was started in the crystal's magnetic order, and no other was tried, but the spins of some V atoms near a face turned over.", "Another cut of this face gives 2.59 J/m², as the mean of its two sides."]}, "run_times": {"this_property": ["The learned potential PET-OMat, first guess at the structure, which DFT may not use (8 atoms): 7 s on 4 vCPUs (Intel Xeon).", "The learned potential PET-OMat, screening and relaxations of candidate slabs, 3 runs (at most 96 atoms): from 58 s (1 face) to 2.3 min (9 faces) on 16 vCPUs (AMD EPYC), summing to 4.4 min.", "r²SCAN relaxation in a fixed cell (24 atoms, 64 k-points, spin-polarised, cell with vacuum, 6 steps): 8.4 min on 4 vCPUs (Intel Xeon 6975P-C).", "r²SCAN relaxation in a fixed cell, 5 runs (spin-polarised, cell with vacuum): from 97 s (32 atoms, 36 k-points, 6 steps) to 5.7 min (48 atoms, 32 k-points, 6 steps) on 16 vCPUs, summing to 20 min.", "r²SCAN single point, 6 runs (spin-polarised): from 97 s (8 atoms, 2,016 k-points) to 18 min (8 atoms, 1,944 k-points) on 4 vCPUs, summing to 48 min.", "r²SCAN single point (48 atoms, 72 k-points, spin-polarised, cell with vacuum): 12 s on one H100 GPU.", "r²SCAN single point, 5 runs (spin-polarised): from 34 s (16 atoms, 1,200 k-points) to 3.4 min (64 atoms, 60 k-points, cell with vacuum) on 16 vCPUs, summing to 12 min.", "Together these used 14 vCPU-hours and 12 s of an H100.", "These runs were for 6 cuts of its faces together."]}}